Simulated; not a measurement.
{"formula": "Zr3Cu4Sn6", "space_group": "I4/mmm", "property": "optical response and colour of a metal", "method": {"name": "r²SCAN", "program": "dft", "known_error": "In our tests on 21 metals, its reflectance near 633 nm missed the measured one by 4 percentage points in the median, but by 19 to 28 in copper, TiN and AuAl₂, and in an earlier test by 38 in VN."}, "notes": ["The spectrum is that of independent particles, without local fields or spin–orbit coupling. The free electrons' damping isn't calculated, but taken as 0.1 eV. The transitions between bands are smeared by 0.1 eV, and their lifetimes, which would smooth peaks and dips, are left out.", "A reflectance is a flat surface's at normal incidence, and the colour is that of its mirror reflection in daylight. They and ε are means over polarisations. The film is free-standing and has that mean ε, and the sunlight is AM1.5G. The sphere is far smaller than the wavelength, and a value for a range is a mean over photon energy.", "r²SCAN puts the filled d bands of Cu too high, so any transitions from them begin too low, in a true metal by some tenths of an eV.", "The lowest plasmon is taken as the first energy at which ε₁ rises through zero with an ε₂ under 2, or under 5 if that zero is sharp. The strongest peak of energy loss can lie far higher. Over 8 eV ε₁ often grazes zero, so the plasmon can be many eV wide, and another zero could have counted. Its energy hasn't been tested against measurement."], "structure": {"cell": {"a": 4.111, "c": 30.119}, "sites": [["Zr", "2a", 0, 0, 0], ["Zr", "4e", 0, 0, 0.3275], ["Cu", "8g", 0, 0.5, 0.0947], ["Sn", "4d", 0, 0.5, 0.25], ["Sn", "4e", 0, 0, 0.1491], ["Sn", "4e", 0, 0, 0.4544]], "relaxed_in": "r²SCAN", "starting_structure": "a guess, made by putting other elements into another crystal's structure, and relaxing or resizing it with learned potentials"}, "values": {"unscreened_plasma_energy_of_free_electrons_eV": 3.26, "least_unscreened_plasma_energy_over_polarisations_eV": 2.22, "polarisation_of_plasmon_and_onset": "across c", "lowest_plasmon_eV": 15.11, "interband_onset_eV": null, "reflectance_percent": {"450 nm": 54, "550 nm": 55, "633 nm": 57, "650 nm": 57}, "permittivity_at_633_nm": {"ε1": 1.6, "ε2": 26}, "interband_ε2": {"0.5 eV": 44, "0.75 eV": 41, "1 eV": 47, "1.25 eV": 34, "1.5 eV": 32, "2 eV": 25, "3 eV": 18, "5 eV": 11}, "colour_CIELAB": {"L*": 79, "a*": 2, "b*": 2, "C*": 2}, "sunlight_absorbed_by_an_opaque_piece_percent": 42, "daylight_through_a_10_nm_film_percent": 20, "width_of_hyperbolic_range_eV": 0.0, "absorption_of_a_small_sphere_in_water_um2_per_um3": {"400 to 700 nm": 12, "700 to 1350 nm": 4.1}, "mean_interband_ε2_from_800_to_2500_nm": 40}, "ground_state": {"method": "r²SCAN", "program": "dft", "energy_above_hull_meV_per_atom": 78, "magnetic_order": "none"}, "notes_on_the_results": {"notes": ["The free electrons' plasma energy is 3.26 eV (3.7 across c and 2.2 along c). The plasmon is given for light polarised across c, where the crystal conducts best. That polarisation's ε₁ first rises through zero at 0.56 eV, but with an ε₂ of 44 that is too damped to count as a plasmon. The lowest zero that is sharp, or has little loss, is the plasmon at 15.11 eV.", "For light polarised across c, the ε₂ of the transitions between bands is already over 1 at 0.3 eV, the lowest energy that is looked at, so no onset is given. A clear window, in which it stays under 1 just above the plasmon, is looked for only where the plasmon lies under 5 eV.", "The absorption of a small sphere of it in water has no strong, clear peak between 0.5 and 5 eV, but rises to 49 μm² per μm³ by 5 eV. The sphere's plasmon needs ε₁ near −3.5 and a small ε₂.", "From 0.3 eV, the lowest energy that is looked at, to 0.55 eV, ε₁ is negative for one polarisation and positive for another, and that is the widest of several such stretches. But to count as hyperbolic it has to be larger in size than ε₂ in both, and no such range is 0.05 eV wide. Within that stretch it comes nearest at 0.37 eV, where ε is −51 + 64i across c and 23 + 81i along c."]}, "run_times": {"this_property": ["r²SCAN single point with independent-particle optics (13 atoms, 256 k-points, 128-point k-mesh for the optics, 188 bands, k·p interpolation between the k-points): 2.3 min on 4 vCPUs (Intel Xeon)."]}}